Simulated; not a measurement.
{"molecule": "CoCp(CO)2", "what": "The cross section and rate for the ionisation of dicarbonyl(cyclopentadienyl)cobalt by electrons, with its polarisability, in the gas", "formula": "C7H5CoO2", "ligands": {"Cp": "cyclopentadienyl", "CO": "carbonyl"}, "about": "Each species is calculated as one molecule in vacuum, in its lowest form found. Molecules are chosen to fill series, and some have never been made.", "series": ["The ions of MCp(CO)2, in the gas", "The ions of Co(CO)2X, in the gas", "The ions of CoCp(CO)ₙ, in the gas"], "method": {"structure": "The lowest form found of the neutral, a singlet, from starts that the learned potential OrbMol-v2 proposed. It was relaxed in ωB97X-D3(BJ), in PySCF.", "cross_section": "The binary-encounter-Bethe (BEB) model of Kim and Rudd (Phys. Rev. A 50, 3954), a formula with no fitted constant, on the binding and kinetic energies of Hartree–Fock orbitals from PySCF 2.15.1. Those are in def2-TZVP. The level with the largest share (69%) of the orbital that ωB97X-D3(BJ)'s ion lacks is moved to ωB97M-V's vertical ionisation energy, as is any that lies above that, and the others keep Hartree–Fock's energies, which are often too deep. The rates depend strongly on those levels, so they're rougher than the peak. It's the total over all the ions that a collision gives, but leaves out excitation followed by autoionisation. Orbitals of like energies are listed together. Atoms beyond Ne have that basis uncontracted, and SBKJC core potentials, after Huo and Kim (Chem. Phys. Lett. 319, 576). Ionisation from those cores is left out.", "on_G₀W₀'s_levels": "The same sum, on ωB97X-D3(BJ)'s orbitals in that basis, with their binding energies from PySCF's G₀W₀ (density-fitted, by analytic continuation), and with no level moved. Each estimates a band of the photoelectron spectrum, without spin–orbit coupling, though beyond about 20 eV a real band often breaks up into satellites. Levels that DFT puts deeper than 40 eV only keep DFT's energies, and are marked so. A level's make-up is Löwdin's, in the free atoms' orbitals.", "dipole_and_polarisability": "ωB97M-V without its VV10 term, in PySCF, with all electrons in x2c-TZVPPall and diffuse functions. The polarisability is the electronic part alone, from the dipole in small static fields."}, "checks_against_measurements": ["On 1 measured peak cross section of a transition metal's compound, BEB on Hartree–Fock's levels is off by 0.30 Å² (2.0%), but that is too few to judge. BEB on G₀W₀'s levels is off by 9.7%.", "The rates, and the cross sections away from the peak, aren't checked.", "On 23 measured first photoelectron bands of transition metals' compounds (mostly closed shells), G₀W₀ is off by a mean of 0.25 eV (2.6%) and at most 0.7 eV, which passes the limit of 5% that was set beforehand. Their deeper levels aren't checked.", "On 16 measured polarisabilities (of hydrides, halides, three metallocenes and OsO4), ωB97M-V is off by a mean of 0.31 Å³ (3.6%), which passes the limit of 6% that was set beforehand, as do its trends. It had no case like this one, so this counts as unchecked."], "doubts": ["Some of these results are doubtful; see the notes after them."], "vertical_ionisation_energy_eV": {"ωB97M-V": 7.36, "PBE0-D3(BJ)": 7.41, "r²SCAN-D4": 7.57, "B2GP-PLYP-D3(BJ)": 8.43, "CCSD(T)": 7.9}, "Hartree–Fock_orbitals_[binding_eV,kinetic_eV,electrons]": [[8.1, 58.6, 2, "moved to the ionisation energy"], [9.5, 38.1, 2], [11.5, 179.1, 2], [11.6, 132.4, 2], [12.2, 182.6, 2], [13.7, 149.4, 2], [14.4, 47.6, 2], [14.5, 40.4, 2], [14.6, 56.2, 2], [15.0, 34.9, 2], [15.7, 39.6, 2], [16.6, 58.8, 2], [17.5, 55.5, 8], [18.8, 53.8, 2], [19.6, 33.6, 2], [20.3, 37.4, 4], [21.8, 71.4, 2], [22.3, 64.4, 2], [26.4, 41.7, 4], [32.2, 38.5, 2], [41.0, 77.5, 4], [79.8, 114.6, 6], [123.0, 60.5, 2], [306.9, 436.0, 14], [562.0, 794.4, 4]], "BEB_cross_section_Å²": {"8 eV": 0.111, "10 eV": 0.537, "12 eV": 1.16, "15 eV": 2.26, "20 eV": 5.09, "30 eV": 10.5, "50 eV": 15.9, "70 eV": 17.6, "100 eV": 17.9, "200 eV": 15.3, "500 eV": 9.65, "1000 eV": 6.04}, "its_peak": {"eV": 90, "Å²": 18.0}, "BEB_rate_coefficient_for_Maxwellian_electrons_m³_per_s": {"kT = 2 eV": {"value": 6.7e-16, "with_the_methods'_highest_and_lowest_ionisation_energies": [4.3e-16, 6.7e-16]}, "kT = 3 eV": {"value": 3.9e-15, "with_the_methods'_highest_and_lowest_ionisation_energies": [3e-15, 3.9e-15]}, "kT = 5 eV": {"value": 2.1e-14, "with_the_methods'_highest_and_lowest_ionisation_energies": [1.9e-14, 2.1e-14]}, "kT = 10 eV": {"value": 1.1e-13, "with_the_methods'_highest_and_lowest_ionisation_energies": [1e-13, 1.1e-13]}}, "on_G₀W₀'s_levels": {"G₀W₀_levels_[binding_eV,kinetic_eV,electrons,make-up]": [[7.4, 94.3, 2, "55% C 2p, 32% Co 3d"], [7.7, 182.7, 2, "85% Co 3d"], [8.3, 177.7, 2, "84% Co 3d"], [9.5, 173.5, 2, "79% Co 3d"], [9.8, 55.0, 2, "78% C 2p"], [9.8, 98.5, 2, "53% C 2p, 42% Co 3d"], [13.4, 38.5, 4, "78% C 2p"], [13.5, 38.0, 2, "77% C 2p"], [13.9, 39.6, 2, "63% C 2p, 22% H 1s"], [14.4, 38.8, 2, "67% C 2p, 26% H 1s"], [14.7, 68.8, 2, "36% O 2p, 25% C 2p"], [15.5, 55.8, 8, "59% O 2p, 32% C 2p"], [16.0, 54.9, 2, "39% O 2p, 31% C 2p"], [18.0, 29.4, 2, "54% C 2p, 28% H 1s"], [18.4, 39.9, 4, "45% C 2p, 25% C 2s"], [18.5, 69.8, 2, "48% O 2p, 20% C 2s"], [18.9, 60.1, 2, "31% O 2p, 29% C 2s"], [22.9, 43.0, 4, "56% C 2s, 30% C 2p"], [27.5, 39.1, 2, "62% C 2s, 26% C 2p"], [34.4, 78.5, 4, "57% O 2s"], [67.6, 114.5, 2, "99% Co 3p", "DFT's"], [69.0, 114.2, 4, "99% Co 3p", "DFT's"], [106.6, 60.2, 2, "96% Co 3s", "DFT's"], [281.0, 435.4, 14, "99% C 1s", "DFT's"], [524.9, 793.7, 4, "100% O 1s", "DFT's"]], "BEB_cross_section_Å²": {"8 eV": 0.0848, "10 eV": 0.592, "12 eV": 1.46, "15 eV": 2.99, "20 eV": 6.9, "30 eV": 13.4, "50 eV": 19.3, "70 eV": 21.2, "100 eV": 21.4, "200 eV": 18.2, "500 eV": 11.4, "1000 eV": 7.14}, "its_peak": {"eV": 88, "Å²": 21.5}, "BEB_rate_coefficient_for_Maxwellian_electrons_m³_per_s": {"kT = 2 eV": 8e-16, "kT = 3 eV": 4.9e-15, "kT = 5 eV": 2.8e-14, "kT = 10 eV": 1.4e-13}, "agreement": "Its first level, at 7.43 eV, is 1% above ωB97M-V's vertical ionisation energy. Its peak is 20% above that on Hartree–Fock's levels, and its rate at kT = 3 eV is 27% above theirs."}, "in_ωB97M-V": {"dipole_moment_D": 2.07, "mean_polarisability_Å³": 16.0}, "atoms_in_ωB97X-D3(BJ)_Å": "Co 0.000 0.000 0.000; C -1.155 1.128 -1.356; C -1.418 1.498 -0.009; C -1.955 0.356 0.693; C -1.963 -0.729 -0.203; C -1.431 -0.263 -1.462; H -0.760 1.772 -2.140; H -1.278 2.490 0.419; H -2.268 0.339 1.736; H -2.280 -1.748 0.015; H -1.302 -0.873 -2.355; C 1.097 -1.280 -0.466; O 1.798 -2.127 -0.785; C 1.119 0.701 1.147; O 1.835 1.177 1.902", "notes_on_the_results": {"doubts": ["ωB97M-V is 0.54 eV from CCSD(T) for the vertical ionisation energy, so the main value is unsure.", "The double hybrid lies 0.86 eV outside the other functionals' range for the vertical ionisation energy. Either side may be wrong, as where one determinant describes a species badly.", "In B2GP-PLYP-D3(BJ), CoCp(CO)2⁺ at the neutral's structure slid away from the electronic state that it started in."]}, "run_times": ["ωB97X-D3(BJ) relaxations of a neutral species, with its vibrations, and its single points in four functionals and with spin–orbit coupling, and its ions at that structure, its Hartree–Fock orbitals and its dipole in small fields, in PySCF (15 atoms): 1,307 s on 8 vCPUs (AMD EPYC).", "ωB97X-D3(BJ) single points of a neutral and its cation, with the neutral's Hartree–Fock orbitals and G0W0 levels, in PySCF (15 atoms): 160 s on 8 vCPUs (AMD EPYC)."]}